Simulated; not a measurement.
{"formula": "PbCd3(CO3)4", "space_group": "R32", "property": "refractive index and optical absorption", "method": {"name": "r²SCAN by independent particles, moved to HSE06's gap, without excitons, local fields, phonons or spin–orbit coupling", "program": "dft", "known_error": "In our tests on 54 crystals with direct gaps over 1.2 eV, it missed the refractive index measured below the gap by 3% on average, while Abbe numbers were about a quarter too high, and absorption near the edge was often only half the measured."}, "notes": ["Local fields, which are strong in a molecule or a molecular ion, would lower the index most along its bonds, and can halve the birefringence, though they hardly changed a carbonate's. If p, d or f levels of Pb form a band edge, spin–orbit coupling mixes them, which can brighten a weak or forbidden transition, though not one that parity forbids.", "The onsets share the error of HSE06's gap. In our tests on 56 compounds of Tl, Pb or Bi, HSE06 without spin–orbit coupling missed the measured gap by 0.5 eV on average, and was usually too wide.", "Coordinates of k are in the reciprocal axes of the conventional cell.", "The remaining notes are on the crystal's structure and ground state.", "The gap in r²SCAN is typically 20 to 30% too narrow, by our tests.", "With spin–orbit coupling a gap in r²SCAN is usually too narrow, so it needn't be nearer the real one than the gap without."], "caution": "Some of these results are doubtful; see the notes after them.", "structure": {"cell": {"a": 10.088, "c": 8.502}, "sites": [["Pb", "3a", 0, 0, 0], ["Cd", "9d", 0.5307, 0, 0], ["C", "3b", 0, 0, 0.5], ["C", "9e", 0.4669, 0, 0.5], ["O", "9e", 0.5946, 0, 0.5], ["O", "9e", 0.8724, 0, 0.5], ["O", "18f", 0.0075, 0.2058, 0.8208]], "relaxed_in": "r²SCAN", "starting_structure": "a calculated one from the Alexandria database"}, "values": {"refractive_index_at_long_wavelengths": 1.78, "electronic_permittivity": 3.18, "refractive_index_at_589_nm": 1.81, "refractive_index_at_589_nm_by_polarisation": {"across c": 1.88, "along c": 1.68}, "birefringence_at_long_wavelengths": 0.186, "birefringence_at_589_nm": 0.2, "abbe_number": 41, "onset_of_direct_absorption_at_1_per_μm_eV": 5.63, "onset_above_band_gap_eV": 0.38, "onset_of_direct_absorption_at_10_per_μm_eV": 5.64, "direct_absorption_at_589_nm_per_μm": 0, "efficiency_of_an_ideal_solar_cell_0.5_μm_thick_by_direct_absorption_percent": 0.0}, "ground_state": {"method": "r²SCAN", "program": "dft", "energy_above_hull_meV_per_atom": 23, "magnetic_order": "none"}, "notes_on_the_results": {"notes": ["Every transition is moved up by 1.07 eV, which makes the least direct gap 5.63 eV, as in HSE06. The band gap in HSE06 is 5.25 eV, and without phonons nothing is absorbed between the two.", "The transition across r²SCAN's least direct gap, at a point near k = (0.08, 0.5, 0.26), is weak: its Kane energy 2|p|²/m is 0.19 eV, as a mean over polarisations (0.27 across c and 0.03 along c). The first transition at that point whose mean Kane energy is 1 eV or more lies 1.90 eV higher. But absorption is strong just above that gap, so the transition across the least direct gap doesn't describe the edge.", "Up to 13 eV, the mean ε₂, smoothed by 0.1 eV, has peaks of 1.2 at 5.8 eV, 4.1 at 8.3 eV and 1.9 at 11.6 eV.", "Spin–orbit coupling, which is left out, narrows the least direct gap by 0.71 eV, and may move the onsets by as much."]}, "run_times": {"this_property": ["HSE06 single point with band energies (20 atoms, 3×3×3 k-mesh, bands at 5 k-points): 25 s on 16 vCPUs (Intel Xeon).", "r²SCAN single point with independent-particle optics (20 atoms, 80 k-points, 137 bands, k·p interpolation between the k-points): 66 s on 4 vCPUs (Intel Xeon).", "r²SCAN single point with independent-particle optics (20 atoms, 80 k-points, 1 k-point for the optics, 37 empty bands): 46 s on 4 vCPUs (Intel Xeon).", "Together these used 14 vCPU-minutes."]}}